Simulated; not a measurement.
{"formula": "CaNb3O8", "space_group": "Cm", "property": "relaxed structure and formation energy", "method": {"name": "r²SCAN", "program": "dft", "known_error": "On oxides and halides in our tests, it missed measured formation enthalpies by 0.07 eV per atom and volumes by 1% on average. Its competing phases and elements may have used any of our builds. Put on one zero, their energies agreed within 0.13 meV per atom in nine of ten, but about one magnetic run in fifty ended in another state."}, "notes": ["A learned potential took the relaxation's first steps, and DFT finished it. No distortion of lower symmetry was looked for, except any that an order of spins or orbitals brings, so the crystal may be unstable against one.", "The hull is built from a list of measured and predicted phases of these elements, in the same method. Most of those were relaxed by a learned potential and then loosely by DFT, which in a few left the potential's cell as it was.", "In our tests the cohesive energies of 22 transition metals missed by 0.4 eV per atom on average, and a compound carries its elements' errors in proportion.", "A label such as Nb1 counts that element's sites, in the structure's order.", "The formation energy is relative to fcc Ca, bcc Nb and O₂ molecules.", "Our list of phases has no other structure of this formula, so none was compared.", "Without a U, r²SCAN can turn an insulating oxide or halide with moments into a metal.", "r²SCAN can give a metal moments that are too large, or that the real one lacks, and can choose the wrong order."], "caution": "Some of these results are doubtful; see the notes after them.", "values": {"formation_energy_eV_per_atom": -2.947, "energy_above_hull_meV_per_atom": 97, "cohesive_energy_eV_per_atom": 6.62, "band_gap_eV": 0.0, "states_at_fermi_level_per_eV_per_atom": 0.09, "unenhanced_sommerfeld_coefficient_mJ_per_K2_per_mol_of_atoms": 0.2, "density_g_per_cm3": 4.3, "volume_Å3_per_atom": 14.38, "magnetic_order": "ferromagnetic", "kind_of_order_is_decided_in_this_method": false, "net_moment_μB_per_formula_unit": 0.98, "dimensions_of_bonding": 3, "is_polar": true, "nearest_neighbours_Å": {"Nb–O": 1.76, "Ca–O": 2.18}, "neighbours": {"Ca": "6 O at 2.18 to 2.54 Å", "Nb1 and Nb3": "6 O at 1.76 to 2.21 Å [NbO₆ octahedron, uneven bonds, angles 73 to 106°]", "Nb2": "6 O (5 at 1.85 to 2.01 and 1 at 2.47 Å)", "O1": "1 Nb at 1.76 Å and 1 Ca at 2.18 Å", "O2": "2 Nb at 1.85 and 2.21 Å and 1 Ca at 2.23 Å", "O3": "3 Nb (1 at 1.95, 1 at 1.98 and 1 at 2.47 Å, the nearest two 158° apart)", "O4": "2 Nb at 1.90 and 1.95 Å (176° apart)", "O5": "2 Nb at 2.01 and 2.15 Å and 2 Ca at 2.21 Å", "O6": "3 Nb (2 at 2.06 and 1 at 2.14 Å)", "O7": "2 Nb at 1.97 Å (165° apart) and 1 Ca at 2.44 Å", "O8": "3 Nb (2 at 2.05 and 1 at 2.19 Å) and 1 Ca at 2.54 Å"}, "shortest_distances_of_other_pairs_Å": {"Ca–Nb": 3.33, "Nb–Nb": 3.36, "Ca–Ca": 3.92}, "lowest_mixture_of_other_formulas": [{"formula": "CaNb2O6", "space_group": "Pbcn", "share_of_atoms": 0.75, "formation_energy_eV_per_atom": -3.127, "structure_is_from": "the Materials Project"}, {"formula": "NbO2", "space_group": "I4_1/a", "share_of_atoms": 0.25, "formation_energy_eV_per_atom": -2.793, "structure_is_from": "the Materials Project"}], "energy_above_that_mixture_meV_per_atom": 97}, "structure": {"cell": {"a": 13.183, "b": 3.917, "c": 6.931, "beta": 105.27}, "sites": [["Ca", "2a", 0, 0, 0], ["Nb", "2a", 0.0973, 0, 0.5838], ["Nb", "2a", 0.2967, 0, 0.0075], ["Nb", "2a", 0.3896, 0, 0.5821], ["O", "2a", 0.0719, 0, 0.3218], ["O", "2a", 0.1514, 0, 0.914], ["O", "2a", 0.2503, 0, 0.6389], ["O", "2a", 0.3388, 0, 0.2988], ["O", "2a", 0.4255, 0, 0.9027], ["O", "2a", 0.5555, 0, 0.6101], ["O", "2a", 0.8161, 0, 0.0097], ["O", "2a", 0.937, 0, 0.62]], "relaxed_in": "r²SCAN", "before_relaxation": {"source": "a calculated one from the Alexandria database", "space_group": "Cm", "cell": {"a": 13.345, "b": 3.959, "c": 7.087, "beta": 105.9}, "sites": [["Ca", "2a", 0, 0, 0], ["Nb", "2a", 0.0939, 0, 0.5842], ["Nb", "2a", 0.2972, 0, 0.0158], ["Nb", "2a", 0.386, 0, 0.5859], ["O", "2a", 0.0649, 0, 0.3221], ["O", "2a", 0.1511, 0, 0.915], ["O", "2a", 0.2473, 0, 0.6334], ["O", "2a", 0.3366, 0, 0.3044], ["O", "2a", 0.4242, 0, 0.9055], ["O", "2a", 0.5526, 0, 0.613], ["O", "2a", 0.8172, 0, 0.0179], ["O", "2a", 0.9337, 0, 0.6207]]}}, "notes_on_the_results": {"notes": ["The states at the Fermi level are averaged over about 0.1 eV. Its bands overlap so little that this average may be what gives it most of them, so they and the Sommerfeld coefficient are only rough.", "Through its 6 O, Ca shares edges with 5 Nb, and corners with 2 Ca (Ca–O–Ca 124°) and 2 Nb. Through its 6 O, Nb1 shares edges with 1 Ca and 3 Nb, and corners with 1 Ca and 3 Nb (Nb–O–Nb 145 to 158°). Through its 6 O, Nb2 shares edges with 2 Ca and 2 Nb, and corners with 1 Ca and 3 Nb (Nb–O–Nb 165 to 176°). Through its 6 O, Nb3 shares edges with 2 Ca and 3 Nb, and corners with 4 Nb (Nb–O–Nb 145 to 176°).", "The magnetic order is undecided, since the lowest states are too close to rank with confidence.", "The gap depends on the order: in r²SCAN and on the same k-points, another state, with opposed spins and no net moment, has a gap of 0.26 eV.", "Any gap is under 0.05 eV, as the valence and conduction bands touch or nearly do. They are at most 0.02 eV apart."]}, "run_times": {"relaxation_and_ground_state": ["The learned potential PET-MAD, first guess at the structure, which DFT may not use (12 atoms): 15 s on 4 vCPUs (AMD EPYC).", "r²SCAN single point, 14 runs: from 13 s (12 atoms, 72 k-points, spin-polarised) to 3.3 min (24 atoms, 320 k-points, spin-polarised) on 4 vCPUs, summing to 13 min.", "r²SCAN single point, 2 runs (spin-polarised): 4 s (24 atoms, 96 k-points, light settings) and 4 s (12 atoms, 640 k-points) on one H100 GPU.", "r²SCAN single point (48 atoms, 60 k-points, spin-polarised, light settings): 5.1 min on 16 vCPUs (Intel Xeon).", "r²SCAN relaxation, 2 runs (12 atoms, spin-polarised): 68 s (240 k-points, 5 steps) and 1.9 min (108 k-points, 7 steps) on 4 vCPUs (Intel Xeon).", "r²SCAN relaxation, 2 runs (48 atoms, spin-polarised): 7 s (32 k-points, 6 steps) and 11 s (160 k-points, 2 steps) on one H100 GPU.", "r²SCAN relaxation (48 atoms, 32 k-points, spin-polarised, 7 steps): 3.2 min on 16 vCPUs (AMD EPYC).", "r²SCAN single point with band energies (12 atoms, 640 k-points, bands at 349 k-points, spin-polarised): 2.0 min on 16 vCPUs (Intel Xeon).", "r²SCAN single point with band energies, 2 runs (12 atoms, 640 k-points, spin-polarised): 2.0 min (bands at 28 k-points) and 2.6 min (bands at 10 k-points) on 4 vCPUs (Intel Xeon).", "Together these used 4.2 vCPU-hours and 27 s of an H100."]}}